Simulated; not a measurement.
{"formula": "Y3CuSiS7", "space_group": "P6_3", "property": "point defect", "of": {"defect": "N on S's site", "site": ["S", "6c", 0.1072, 0.5835, 0.7375]}, "method": {"name": "r²SCAN supercell at one k-point, searched from several starting structures in PBEsol, corrected for its size, and set against HSE06's band edges", "program": "VASP 6.6.1, with our DFT code for the band edges and the permittivity, and pydefect 0.10.1 for the correction", "known_error": "Twenty-four acceptors' levels were 0.26 eV from measured ones on average, and mostly too deep; formation energies were 0.5 eV off for Schottky and Frenkel pairs, nearly all in halides, and a like calculation of neutral oxygen vacancies was 0.8 eV off."}, "notes": ["Charges from +1 to −1 were calculated, in a supercell of 48 atoms whose images lie 9.9 Å apart. There, at one mean-value k-point, away from Γ, VASP relaxed twelve defect structures with PBEsol, and then, with r²SCAN, the best at each charge that the defect held. A relaxation stops, often at its first step in the second functional, once it is predicted to gain under 4 meV more in the first or 8 meV in the second, and that gain is counted. One that runs out of steps may have up to 50 meV left. The size correction (after Kumagai and Oba) uses a static permittivity of 14.5 to 17.0 by axis. Of three sites it is on the one that is lowest at a charge of −1, by 0.06 and 0.84 eV in PBEsol. Its other charges were started only there, and on another site its levels may differ.", "N₂ is taken as no richer than at 1000 K and 1 bar, and all else is at 0 K.", "The remaining notes are on the crystal's structure and ground state.", "r²SCAN puts Cu's and Ag's filled d levels too high, so such a compound's gap is typically 0.6 to 1.1 eV too narrow, and can close."], "caution": "Some of these results are doubtful; see the notes after them.", "structure": {"cell": {"a": 9.887, "c": 5.704}, "sites": [["Y", "6c", 0.1291, 0.3574, 0], ["Cu", "2a", 0, 0, 0.4558], ["Si", "2b", "1/3", "2/3", 0.5892], ["S", "2b", "1/3", "2/3", 0.2209], ["S", "6c", 0.0941, 0.2565, 0.4713], ["S", "6c", 0.1072, 0.5835, 0.7375]], "relaxed_in": "r²SCAN", "starting_structure": "a calculated one from the Materials Project"}, "values": {"host_band_gap_eV": 2.75, "stable_charges": [1, -1], "transition_levels": [{"charges": "+1/-1", "above_valence_band_eV": 0.52, "below_conduction_band_eV": 2.23}], "formation_energy_with_fermi_level_at_valence_band_top_eV": {"+1": 2.28, "-1": 3.32}, "formation_energy_with_fermi_level_in_mid_gap_eV": 1.95, "growth_for_these_energies": {"favours_the_defect": "most", "chemical_potentials_from_elements_at_0_K_eV": {"N": -1.03, "S": -0.59}, "in_equilibrium_with": ["N₂ gas at 1000 K and 1 bar", "solid Y₂S₃ (structure by analogy)", "solid Si₃N₄ from the Materials Project", "solid Cu₃SiS₄ from Alexandria"]}}, "ground_state": {"method": "r²SCAN", "program": "our DFT code", "energy_above_hull_meV_per_atom": 0, "magnetic_order": "none"}, "notes_on_the_results": {"notes": ["Aligned by the mean electrostatic potential, HSE06's valence-band top lies 0.52 eV below r²SCAN's, and its conduction-band bottom 0.15 eV above r²SCAN's, whose gap is 2.08 eV with the supercell's settings. Unless it is said below, a deep level stays put while those edges move, so its depth changes by that edge's shift.", "The level (+1/−1) takes more than one electron at once (negative U), and there the charge 0 lies 0.10 eV higher with its hole self-trapped (and its self-interaction taken out).", "At a charge of −1, it has 1 Si at 1.70 Å and 3 Y at 2.23 to 2.74 Å, where S had 1 Si at 2.13 Å and 3 Y at 2.79 to 3.00 Å, and one Y atom has moved 1.0 Å towards the defect's site. At a charge of +1, it has 1 Si at 1.78 Å, 1 S at 1.80 Å and 2 Y at 2.51 Å, where S had 1 Si at 2.13 Å and 3 Y at 2.79 to 3.00 Å (of which 1 Y is now 4.21 Å away), and lies 1.3 Å off the site.", "The following capture's numbers are only for information, and aren't settled, since one of its two states is never stable. At a charge of 0 the defect can capture an electron from the conduction-band bottom, which frees 2.33 eV. The atoms then move, by 2.0 amu^½ Å in mass-weighted distance, and give 0.34 eV to phonons, so the emission peaks at 1.99 eV. Of that relaxation, 0.16 eV is the correction for the cell's size, mostly for the ions' polarisation beyond it. The motion and its forces are only those within the cell. By the forces that set off that motion, the phonons' mean energy is 27 meV, and so the Huang–Rhys factor is 12. That makes the band 0.23 eV wide at half its height in the cold, and 0.33 eV at 300 K. The two states' parabolas cross 2.9 eV up, which is the classical barrier to capture without light. Any error in HSE06's gap passes into these energies. This capture is at the level (0/−1), 0.42 eV above the valence-band top and 2.33 eV below the conduction-band bottom. That isn't among the levels above, since the state at a charge of 0 misses being stable by 0.10 eV where it comes nearest. In that state the hole traps itself. 45% of its orbital is on one Cu, with 28% in all on three S nearby. The Cu's 3 bonds to S, of 2.21 to 2.26 Å, shorten by between 0.01 and 0.04 Å.", "With the Fermi level at the valence-band top, the formation energy is 2.90 eV at a charge of 0. By these runs that charge is never stable.", "Only the nearest neighbours are listed, so longer bonds may be left out. HSE06 often makes so wide a gap too narrow, by a few tenths of an eV or, in the widest, by over 2 eV, so levels may lie further from one edge or both than is given, and one just inside the true gap may be missed. The edges' error also passes into the formation energies of charged states, and of those with a shallow or localised carrier."]}, "run_times": {"this_property": ["Our DFT code, r²SCAN single point (24 atoms, 36 k-points): 24 s on 4 vCPUs (Intel Xeon).", "Our DFT code, HSE06 single point with band energies (24 atoms, 36 k-points, bands at 2 k-points): 3.7 min on 16 vCPUs (Intel Xeon).", "Our DFT code, r²SCAN single point with band energies (24 atoms, 45 k-points, bands at 4 k-points): 35 s on 4 vCPUs (Intel Xeon).", "Our DFT code, r²SCAN DFPT Γ-point phonons, permittivity and Born charges with their ground state (24 atoms, 45 k-points, further k-points of its own for the field's response): 1.9 min on 16 vCPUs (AMD EPYC).", "pydefect, finite-size charge corrections, 24 runs: 2 to 5 s each on 4 vCPUs (AMD EPYC), summing to 82 s.", "Its runs, timed or not, include those on the perfect crystal, and any on an element, but not those behind its hull of competing phases."]}}